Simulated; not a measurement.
{"formula": "SrAuSb", "space_group": "P-6m2", "property": "plasma frequency and Fermi velocity", "method": {"name": "r²SCAN+rVV10", "program": "The DFT code and BoltzTraP2 26.3.1", "known_error": "In our tests on 28 metals, its plasma frequencies missed the measured ones by 13% in the median and were mostly too high, most of all in the magnets Fe and FeSn, at 1.7 and 2.6 times the measured."}, "notes": ["BoltzTraP2 interpolated the bands from 3234 irreducible k-points. The sums over the Fermi surface are at 300 K, without spin–orbit coupling. The plasma frequency is Drude's, unscreened. All electrons are taken to have one mean free path λ, which isn't calculated. Correlations that make electrons heavier are left out."], "structure": {"cell": {"a": 4.655, "c": 4.499}, "sites": [["Sr", "1a", 0, 0, 0], ["Au", "1d", "1/3", "2/3", 0.5], ["Sb", "1f", "2/3", "1/3", 0.5]], "relaxed_in": "r²SCAN+rVV10", "starting_structure": "a calculated one from the Alexandria database"}, "values": {"plasma_frequency_eV": 2.23, "rms_fermi_velocity_1e5_m_per_s": 4.85, "resistivity_times_mean_free_path_1e-16_ohm_m2": 58.4, "lowest_plasma_frequency_eV": 1.65, "highest_plasma_frequency_eV": 2.47, "resistivity_times_mean_free_path_along_best_axis_1e-16_ohm_m2": 55.6, "resistivity_times_mean_free_path_along_worst_axis_1e-16_ohm_m2": 65.0}, "ground_state": {"method": "r²SCAN+rVV10", "program": "dft", "energy_above_hull_meV_per_atom": 41, "magnetic_order": "none"}, "notes_on_the_results": {"notes": ["The plasma frequency is 2.47 eV in the ab plane and 1.65 along c, with a root mean square of 2.23. On their own k-mesh, these sums have 0.23 states per eV and atom at the Fermi level.", "The resistivity times λ is 55.6 × 10⁻¹⁶ Ω m² in the ab plane and 65.0 along c, with a harmonic mean of 58.4.", "The remaining notes are on the crystal's structure and ground state.", "The crystal lies 41 meV per atom above another structure of this formula, in space group P6_3/mmc."]}, "run_times": {"this_property": ["r²SCAN+rVV10 single point with band energies, 7 runs (3 atoms, 9×9×9 k-mesh): from 9 s (bands at 484 k-points) to 24 s (bands at 320 k-points) on 4 vCPUs, summing to 1.7 min.", "r²SCAN+rVV10 single point with band energies, 2 runs (3 atoms, 9×9×9 k-mesh): 13 s (bands at 1,200 k-points) and 24 s (bands at 3,234 k-points) on 16 vCPUs (Intel Xeon).", "BoltzTraP2, band interpolation and Boltzmann transport, 4 runs (3 atoms, 3 bands): from 6 s (84 irreducible k-points) to 16 s (1,200 irreducible k-points) on 4 vCPUs (AMD EPYC), summing to 36 s.", "BoltzTraP2, band interpolation and Boltzmann transport (3 atoms, 3 bands, 3,234 irreducible k-points): 82 s on 32 vCPUs (AMD EPYC).", "Together these used 63 vCPU-minutes."]}}